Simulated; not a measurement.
{"material": "P6/mmm YSi₂(11-20) on Pnma NiGe(101)", "family": "joints between two conductors", "design": {"substrate": "NiGe", "film": "YSi2 P6/mmm", "fit": 1}, "method": "One abrupt interface between two stoichiometric slabs in vacuum, at 0 K, with the film strained to the substrate. Indices are on the axes of each space group's standard setting. Each crystal was relaxed beforehand in r²SCAN+rVV10 in VASP. The learned potential PET-MAD ranked its faces and endings, and with D3 chose the arrangement, and but for magnetic metals and some other magnets set the film's thinning and inner displacements and each slab's far face, which DFT holds as they are. r²SCAN+rVV10 in our DFT code (PAW, 480 eV, dipole correction) relaxed up to 6 Å on each side of the interface, and the same atoms of each slab alone, for up to three pairs of endings. The values are those of the pair with the highest work of separation less the cost of its two cuts, which is the potential's less what the bare slabs gain in DFT.", "check_against_measurements": {"summary": "The works were compared with published values for 30 pairs. The 6 pairs of solid elements, whose values rest on estimated surface energies, were 0.27 J/m² off (root mean square), but the 24 of a metal on a carbide, nitride or boride, mostly measured as liquid drops and then raised by 28% (the median by which the solid metals' calculated surface energies exceed their liquids' measured surface tensions), were 1.3 J/m² too high on average, and their differences hardly beat predicting none (1.15 against 1.26 J/m²). The work functions of 41 faces, nearly all of elements, were 0.31 eV off, and 0.11 eV too low on average. Works between other compounds, and the distance, are unchecked. About a fifth of the library was added after this comparison: most of its magnets, ordered alloys and semimetals, every crystal of over 24 atoms, and those with Pr, Nd or a noble gas.", "properties": {"work of separation": {"bar": "missed, with an error in a change of 1.18 J/m², against a bar of 0.45 and 1.44 for predicting no change", "least_change_taken_as_resolved": "1.45 J/m²"}, "contact potential": {"bar": "missed, with an error in a change of 0.41 eV, against a bar of 0.30 and 0.82 for predicting no change", "least_change_taken_as_resolved": "0.45 eV"}}}, "warnings": ["Nothing tests how far the two crystals would react in time, or whether this interface could be grown. Other faces, endings or oxygen contents can give very different values."], "substrate": {"formula": "NiGe", "space_group": "Pnma", "lattice_lengths_A": [5.315, 3.426, 5.777], "face": "(101)", "cells_in_the_ending": 1, "outer_planes_before_relaxing": "Ni₂Ge, Ge at 0.8 Å, Ge at 1.6 Å, Ni₂Ge at 2.4 Å", "on_the_relaxed_bare_face": "each element's outermost atom lies at a depth of 0.0 Å for Ge and 0.1 Å for Ni", "bare_work_function_eV": 4.74}, "film": {"formula": "YSi2", "space_group": "P6/mmm", "lattice_lengths_A": [4.067, 4.067, 3.975], "face": "(11-20)", "cells_in_the_ending": 1, "outer_planes_before_relaxing": "YSi₂, YSi₂ at 2.0 Å", "on_the_relaxed_bare_face": "each element's outermost atom lies at a depth of 0.0 Å for Si and 0.2 Å for Y", "note": "The lattice lengths are the unstrained crystal's, and the bare levels the strained film's.", "bare_work_function_eV": 3.75}, "fit": "2 cells of YSi₂(11-20) on 2 of NiGe(101), with [1-100] along [010], in 53.8 Å² and 84 atoms; the film is strained by −1.3% and −2.7% in the plane and +2.6% along its normal", "values": {"work_of_separation_J_per_m2": 2.29, "shortest_distance_across_A": 2.19, "contact_potential_eV": -0.99}, "standard_errors": {}, "definitions": {"work_of_separation_J_per_m2": "The energy to part the interface into two relaxed slabs, with the film still strained.", "shortest_distance_across_A": "The shortest distance between an atom of the substrate and one of the film.", "contact_potential_eV": "The film's work function less the substrate's, on the bare faces that join."}, "search": ["the learned potential PET-MAD, with D3's dispersion, relaxed 32 placings of 2 pairs of endings, and has a work of separation of 2.56 J/m² for this one", "NiGe ends, before relaxing and in one cell of its face, in Ni₂Ge, Ge at 0.8 Å, Ge at 1.6 Å, Ni₂Ge at 2.4 Å", "YSi₂ ends, before relaxing and in one cell of its face, in YSi₂, YSi₂ at 2.0 Å"], "other_endings": ["in the same DFT with NiGe ending in Ge, Ni₂Ge at 0.8 Å, Ni₂Ge at 2.3 Å, which ranks 0.28 J/m² behind: contact potential −1.25 eV and work of separation 1.90 J/m², with a bare work function of 5.00 eV for NiGe and Si–Ni nearest across (its joined cell's furthest atom, of Y, moved 0.37 Å)"], "bonding": "shortest distance across 2.19 Å (Si–Ni, the film's atom first); contacts within 1.17 times their covalent radii and 0.7 Å of both atoms' shortest: Si–Ni 11.2 per nm² at 2.19–2.62 Å, Si–Ge 3.7 per nm² at 2.56 Å, Y–Ni 3.7 per nm² at 2.96 Å, Y–Ge 7.4 per nm² at 3.01–3.25 Å", "structure": {"cell_A": [[6.851, 0.0, 0.0], [0.0, 7.85, 0.0], [0.0, 0.0, 35.84]], "symbols": "Ni Ni Ge Ge Ge Ge Ni Ni Ni Ni Ge Ge Ge Ge Ni Ni Ni Ni Ge Ge Ge Ge Ni Ni Ni Ni Ge Ge Ge Ge Ni Ni Ni Ni Ge Ge Ge Ge Ni Ni Ni Ni Ge Ge Ge Ge Ni Ni Y Si Si Y Si Si Y Si Si Y Si Si Y Si Si Y Si Si Y Si Si Y Si Si Y Si Si Y Si Si Y Si Si Y Si Si", "substrate_atoms": 48, "positions_from_the_learned_potential_A": [[2.57, 3.75, 6.78], [0.85, 7.66, 6.83], [2.57, 1.44, 6.64], [2.57, 6.05, 7.27], [0.86, 3.99, 8.27], [0.86, 0.8, 8.91], [2.57, 2.42, 9.06], [0.85, 6.31, 9.08], [2.57, 0.19, 10.53], [0.86, 4.07, 10.59], [2.57, 5.72, 10.64], [2.57, 2.52, 11.35], [0.84, 0.42, 12.16], [0.83, 5.09, 12.86], [2.57, 6.73, 12.85], [0.88, 2.77, 12.96], [2.57, 4.51, 14.43], [0.81, 0.54, 14.46], [2.57, 2.19, 14.6], [2.56, 6.85, 15.11], [0.9, 4.86, 16.26], [0.84, 1.58, 16.65], [2.58, 3.23, 16.84], [1.11, 7.16, 16.86], [6.0, 3.75, 6.78], [4.28, 7.66, 6.83], [5.99, 1.44, 6.64], [5.99, 6.05, 7.27], [4.28, 3.99, 8.27], [4.28, 0.8, 8.91], [6.0, 2.42, 9.06], [4.28, 6.31, 9.08], [5.99, 0.19, 10.53], [4.28, 4.07, 10.59], [5.99, 5.72, 10.64], [5.99, 2.52, 11.35], [4.3, 0.42, 12.16], [4.31, 5.09, 12.87], [6.0, 6.75, 13.01], [4.25, 2.77, 12.96], [6.0, 4.59, 14.53], [4.32, 0.53, 14.46], [5.99, 2.24, 14.5], [6.0, 6.9, 15.44], [4.24, 4.87, 16.24], [4.31, 1.57, 16.65], [5.99, 3.24, 16.66], [4.03, 7.16, 16.86], [5.98, 5.24, 28.93], [3.74, 7.21, 29.2], [1.36, 7.2, 29.19], [2.55, 5.24, 27.09], [0.31, 7.21, 27.09], [4.8, 7.21, 27.09], [5.98, 5.25, 25.01], [3.7, 7.21, 25.03], [1.4, 7.21, 25.03], [2.56, 5.23, 22.98], [0.28, 7.2, 22.97], [4.83, 7.21, 22.98], [5.98, 5.2, 20.93], [3.74, 7.2, 20.92], [1.38, 7.2, 20.92], [2.56, 5.3, 18.94], [0.27, 7.18, 18.88], [4.85, 7.18, 18.88], [5.98, 1.32, 28.93], [3.74, 3.28, 29.2], [1.36, 3.28, 29.19], [2.55, 1.32, 27.09], [0.31, 3.28, 27.09], [4.8, 3.29, 27.09], [5.98, 1.32, 25.01], [3.7, 3.28, 25.03], [1.4, 3.29, 25.03], [2.56, 1.33, 22.97], [0.3, 3.28, 22.97], [4.82, 3.29, 22.97], [5.98, 1.37, 20.93], [3.74, 3.3, 20.86], [1.38, 3.3, 20.85], [2.56, 1.28, 19.05], [0.38, 3.32, 18.61], [4.73, 3.32, 18.6]], "relaxed_positions_A": [[2.57, 3.75, 6.78], [0.85, 7.66, 6.83], [2.57, 1.44, 6.64], [2.57, 6.05, 7.27], [0.86, 3.99, 8.27], [0.86, 0.8, 8.91], [2.57, 2.42, 9.06], [0.85, 6.31, 9.08], [2.57, 0.19, 10.53], [0.86, 4.07, 10.59], [2.57, 5.72, 10.64], [2.57, 2.52, 11.35], [0.84, 0.43, 12.14], [0.84, 5.1, 12.86], [2.57, 6.75, 12.87], [0.88, 2.79, 12.98], [2.57, 4.46, 14.43], [0.83, 0.51, 14.45], [2.57, 2.16, 14.62], [2.57, 6.8, 15.12], [0.89, 4.82, 16.23], [0.84, 1.54, 16.68], [2.57, 3.22, 16.9], [1.08, 7.12, 16.83], [6.0, 3.75, 6.78], [4.28, 7.66, 6.83], [5.99, 1.44, 6.64], [5.99, 6.05, 7.27], [4.28, 3.99, 8.27], [4.28, 0.8, 8.91], [6.0, 2.42, 9.06], [4.28, 6.31, 9.08], [5.99, 0.19, 10.53], [4.28, 4.07, 10.59], [5.99, 5.72, 10.64], [5.99, 2.52, 11.35], [4.29, 0.43, 12.14], [4.3, 5.1, 12.86], [5.99, 6.75, 13.02], [4.26, 2.79, 12.98], [6.0, 4.53, 14.49], [4.31, 0.51, 14.45], [5.99, 2.19, 14.51], [5.99, 6.85, 15.42], [4.25, 4.82, 16.23], [4.3, 1.54, 16.68], [5.99, 3.21, 16.66], [4.05, 7.12, 16.83], [5.96, 5.24, 28.97], [3.73, 7.21, 29.23], [1.35, 7.2, 29.23], [2.54, 5.24, 27.13], [0.3, 7.21, 27.12], [4.78, 7.21, 27.13], [5.97, 5.25, 25.05], [3.69, 7.21, 25.07], [1.39, 7.21, 25.07], [2.55, 5.25, 23.05], [0.28, 7.21, 23.0], [4.82, 7.21, 23.0], [5.98, 5.24, 21.04], [3.74, 7.19, 20.93], [1.38, 7.19, 20.93], [2.56, 5.34, 18.96], [0.28, 7.21, 18.87], [4.85, 7.21, 18.87], [5.96, 1.32, 28.97], [3.73, 3.28, 29.23], [1.35, 3.28, 29.23], [2.54, 1.32, 27.13], [0.3, 3.28, 27.12], [4.78, 3.29, 27.13], [5.97, 1.32, 25.05], [3.69, 3.28, 25.07], [1.39, 3.29, 25.07], [2.55, 1.32, 23.06], [0.31, 3.29, 22.96], [4.8, 3.29, 22.97], [5.98, 1.34, 21.02], [3.8, 3.31, 20.83], [1.32, 3.31, 20.83], [2.56, 1.27, 19.13], [0.49, 3.32, 18.48], [4.64, 3.32, 18.48]], "largest_force_eV_per_A": 0.04}, "run_times": ["structure search with the learned potential PET-MAD and D3 (84 atoms): 217 s on 16 vCPUs (AMD EPYC).", "r²SCAN+rVV10 relaxation of a slab in our DFT code, 5 runs (36 to 84 atoms): 44 to 209 s each on 16 vCPUs (AMD EPYC, Intel Xeon).", "r²SCAN+rVV10 single point of a slab in our DFT code, 5 runs (36 to 84 atoms): 27 to 195 s each on 16 vCPUs (Intel Xeon)."]}